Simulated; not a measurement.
{"formula": "La2Ni4GeP3", "space_group": "P-4m2", "property": "relaxed structure and formation energy", "method": {"name": "r²SCAN", "program": "dft", "known_error": "On compounds other than oxides and halides in our tests, it missed measured formation enthalpies by 0.06 eV per atom and volumes by 1.6% on average. Its competing phases and elements may have used any of our builds. Put on one zero, their energies agreed within 0.13 meV per atom in nine of ten, but about one magnetic run in fifty ended in another state."}, "notes": ["A learned potential took the relaxation's first steps, and DFT finished it. No distortion of lower symmetry was looked for, except any that an order of spins or orbitals brings, so the crystal may be unstable against one.", "The hull is built from a list of measured and predicted phases of these elements, in the same method. Most of those were relaxed by a learned potential and then loosely by DFT, which in a few left the potential's cell as it was.", "In our tests the cohesive energies of 22 transition metals missed by 0.4 eV per atom on average, and a compound carries its elements' errors in proportion.", "The states at the Fermi level are averaged over about 0.1 eV.", "A label such as Ni1 counts that element's sites, in the structure's order."], "structure": {"cell": {"a": 4.081, "c": 9.439}, "sites": [["La", "2g", 0, 0.5, 0.2452], ["Ni", "1a", 0, 0, 0], ["Ni", "1b", 0.5, 0.5, 0], ["Ni", "2g", 0, 0.5, 0.6237], ["Ge", "1c", 0.5, 0.5, 0.5], ["P", "1d", 0, 0, 0.5], ["P", "2g", 0, 0.5, 0.8745]], "relaxed_in": "r²SCAN", "before_relaxation": {"source": "a calculated one from the Alexandria database", "space_group": "P-4m2", "cell": {"a": 4.092, "c": 9.495}, "sites": [["La", "2g", 0, 0.5, 0.2448], ["Ni", "1a", 0, 0, 0], ["Ni", "1b", 0.5, 0.5, 0], ["Ni", "2g", 0, 0.5, 0.6258], ["Ge", "1c", 0.5, 0.5, 0.5], ["P", "1d", 0, 0, 0.5], ["P", "2g", 0, 0.5, 0.8733]]}}, "values": {"formation_energy_eV_per_atom": -0.979, "energy_above_hull_meV_per_atom": 31, "cohesive_energy_eV_per_atom": 5.03, "band_gap_eV": 0.0, "states_at_fermi_level_per_eV_per_atom": 0.52, "unenhanced_sommerfeld_coefficient_mJ_per_K2_per_mol_of_atoms": 1.22, "density_g_per_cm3": 7.16, "volume_Å3_per_atom": 15.72, "magnetic_order": "none", "dimensions_of_bonding": 3, "is_polar": false, "nearest_neighbours_Å": {"Ni–Ge": 2.35, "Ni–P": 2.35, "La–Ni": 3.09}, "neighbours": {"La": "8 Ni (4 at 3.09 and 4 at 3.14 Å), 6 P (4 at 3.10 and 2 at 3.15 Å) and 2 Ge at 3.15 Å [1 more P at 3.50 Å]", "Ni1 and Ni2": "4 P at 2.36 Å, 4 Ni at 2.89 Å and 4 La at 3.09 Å [NiP₄ tetrahedron, angles 105 to 120°]", "Ni3": "2 Ge at 2.35 Å, 3 P (2 at 2.35 and 1 at 2.37 Å) and 4 La at 3.14 Å", "Ge": "4 Ni at 2.35 Å, 4 P at 2.89 Å and 4 La at 3.15 Å", "P1": "4 Ni at 2.35 Å, 4 Ge at 2.89 Å and 4 La at 3.15 Å", "P2": "5 Ni (4 at 2.36 and 1 at 2.37 Å) and 4 La at 3.10 Å"}, "lowest_mixture_of_other_formulas": [{"formula": "LaNi5P3", "space_group": "Cmcm", "share_of_atoms": 0.45, "formation_energy_eV_per_atom": -0.864, "structure_is_from": "the Materials Project"}, {"formula": "LaNi2GeP", "space_group": "P4/nmm", "share_of_atoms": 0.25, "formation_energy_eV_per_atom": -0.923, "structure_is_from": "OQMD"}, {"formula": "LaP", "space_group": "Fm-3m", "share_of_atoms": 0.2, "formation_energy_eV_per_atom": -1.823, "structure_is_from": "the Materials Project"}, {"formula": "NiGe", "space_group": "Pnma", "share_of_atoms": 0.1, "formation_energy_eV_per_atom": -0.263, "structure_is_from": "the Materials Project"}], "energy_above_that_mixture_meV_per_atom": 31}, "notes_on_the_results": {"notes": ["Through its 6 P, La shares faces with 2 La, edges with 2 La, 9 Ni and 2 Ge, and corners with 8 La (La–P–La 126 to 137°), 10 Ni and 4 Ge. Through their 4 P, Ni1 and Ni2 each share edges with 4 La and 4 Ni, and corners with 8 La and 8 Ni (Ni–P–Ni 120°). Through its 3 P, Ni3 shares edges with 5 La and 2 Ge, and corners with 2 La, 10 Ni (Ni–P–Ni 104 to 120°) and 4 Ge. Through its 4 P, Ge shares edges with 4 La, 4 Ni and 4 Ge, and corners with 8 La, 8 Ni and 4 Ge (Ge–P–Ge 180°).", "The formation energy is relative to double hcp La, ferromagnetic fcc Ni, diamond Ge and black P (measured enthalpies usually start from red P or else from white P, which lies higher).", "Another structure of this formula, one from the Materials Project in space group P4mm, lies 3 meV per atom above the crystal, which counts as a tie, and has nearly the same volume.", "No lower state came from starting with parallel or opposed spins."]}, "run_times": {"relaxation_and_ground_state": ["The learned potential PET-OMat, first guess at the structure, which DFT may not use (10 atoms): 9 s on 4 vCPUs (AMD EPYC).", "r²SCAN single point, 12 runs: from 8 s (10 atoms, 216 k-points, light settings) to 33 s (20 atoms, 98 k-points, spin-polarised, light settings) on 4 vCPUs (AMD EPYC), summing to 3.9 min.", "r²SCAN single point (20 atoms, 108 k-points, spin-polarised, light settings): 19 s on 16 vCPUs (AMD EPYC).", "r²SCAN relaxation (10 atoms, 256 k-points, 5 steps): 26 s on 4 vCPUs (AMD EPYC).", "r²SCAN single point with band energies (10 atoms, 294 k-points, bands at 148 k-points): 17 s on 16 vCPUs (AMD EPYC).", "Together these used 27 vCPU-minutes."]}}